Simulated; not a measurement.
{"formula": "Li3Pm2DyTe6", "space_group": "C2/m", "property": "refractive index and optical absorption", "method": {"name": "r²SCAN+rVV10 by independent particles, moved to HSE06's gap, without excitons, local fields, phonons or spin–orbit coupling", "program": "our DFT code", "known_error": "We have no test with 4f electrons held in the core, and in our tests on 54 other crystals with direct gaps over 1.2 eV, it missed the refractive index measured below the gap by 3% on average."}, "notes": ["If p, d or f levels of Te form a band edge, spin–orbit coupling mixes them, which can brighten a weak or forbidden transition, though not one that parity forbids. The 4f electrons of Pm and Dy are held in the core, so every transition from or to them is missing, and the real crystal can absorb light below these onsets.", "The onsets share the error of HSE06's gap. In our tests on six semiconductors with 4f electrons in the core, HSE06's gap was narrower than the measured one, mostly an edge of absorption, by 0.35 eV on average and by up to 0.6.", "Coordinates of k are in the reciprocal axes of the conventional cell.", "The remaining notes are on the crystal's structure and ground state.", "Pm and Dy are calculated as trivalent, with their 4f electrons held in the core, so those moments and levels are left out. Their PAW files are pslibrary's, regenerated with an added f projector that was set by agreement with VASP.", "Without spin–orbit coupling, a narrow gap in r²SCAN+rVV10 of a compound of Sb, Te, Hg or Tl can be too wide as well as too narrow.", "With spin–orbit coupling a gap in r²SCAN+rVV10 is usually too narrow, so it needn't be nearer the real one than the gap without.", "The ground state's values with spin–orbit coupling are our DFT code's without it, plus the changes that VASP finds in r²SCAN, since our DFT code can't add it with our PAW files that hold 4f electrons in the core."], "caution": "Some of these results are doubtful; see the notes after them.", "values": {"refractive_index_at_long_wavelengths": 2.79, "electronic_permittivity": 7.79, "refractive_index_at_589_nm": 3.23, "refractive_index_at_589_nm_by_polarisation": {"perpendicular to the ab plane": 3.06, "along b": 3.31, "along a": 3.31}, "birefringence_at_long_wavelengths": 0.127, "birefringence_at_589_nm": 0.252, "abbe_number": null, "onset_of_direct_absorption_at_1_per_μm_eV": 2.67, "onset_above_band_gap_eV": 1.27, "onset_of_direct_absorption_at_10_per_μm_eV": 2.73, "direct_absorption_at_589_nm_per_μm": 0, "efficiency_of_an_ideal_solar_cell_0.5_μm_thick_by_direct_absorption_percent": 5.0}, "structure": {"cell": {"a": 7.588, "b": 13.138, "c": 7.476, "beta": 109.74}, "sites": [["Li", "2a", 0, 0, 0], ["Li", "4g", 0, 0.3328, 0], ["Pm", "4h", 0, 0.1666, 0.5], ["Dy", "2d", 0, 0.5, 0.5], ["Te", "4i", 0.259, 0, 0.758], ["Te", "8j", 0.2502, 0.1635, 0.2411]], "relaxed_in": "r²SCAN+rVV10", "starting_structure": "a calculated one from the Alexandria database"}, "ground_state": {"method": "r²SCAN+rVV10", "program": "our DFT code", "energy_above_hull_meV_per_atom": 0, "magnetic_order_without_4f_moments": "none"}, "notes_on_the_results": {"notes": ["Every transition is moved up by 0.37 eV, which makes the least direct gap 2.10 eV, as in HSE06. The band gap in HSE06 is 1.40 eV, and without phonons nothing is absorbed between the two.", "The transition across r²SCAN+rVV10's least direct gap, at the zone-boundary point k = (0.5, 0.5, −0.5), is forbidden or nearly so: its Kane energy 2|p|²/m is under 0.01 eV. The first transition at that point whose mean Kane energy is 1 eV or more lies 0.64 eV higher.", "Direct absorption that is under 1 per μm, but can still matter in a thick piece, begins at the least direct gap of 2.10 eV.", "The polarisations' onsets lie close together: their spread, from where one reaches 1 per μm to where all do, is 0.01 eV.", "Up to 9 eV, the mean ε₂, smoothed by 0.1 eV, has peaks of 17 at 3.0 eV and 12 at 5.6 eV.", "The mean index rises by 0.6826 from 656 to 486 nm, for an Abbe number of 3.3, which doesn't count, since the crystal absorbs at or near those wavelengths.", "Sunlight (AM1.5G) offers 33.1 mA/cm² above the band gap of 1.40 eV, of which a film 500 nm thick on a mirror, with no reflection at its front, absorbs 5.2 by direct transitions. With only the radiative loss of a perfect absorber with that gap, a film's efficiency would be 5.0%. With so indirect a gap a real film also absorbs with a phonon's help, as silicon does, and could be far more efficient.", "Spin–orbit coupling, which is left out, narrows the least direct gap by an estimated 0.09 eV, and may move the onsets by as much.", "The remaining notes are on the crystal's structure and ground state.", "The ground state's band edges weren't searched for again with spin–orbit coupling, so its gap with that may be too wide."]}, "run_times": {"this_property": ["Our DFT code, HSE06 single point with band energies (12 atoms, 48 k-points, bands at 2 k-points): 92 s on 16 vCPUs (AMD EPYC).", "Our DFT code, r²SCAN+rVV10 single point with independent-particle optics (12 atoms, 60 k-points, 146 bands, k·p interpolation between the k-points): 2.5 min on 4 vCPUs (Intel Xeon).", "Our DFT code, r²SCAN+rVV10 single point with independent-particle optics (12 atoms, 60 k-points, 1 k-point for the optics, 38 empty bands): 61 s on 4 vCPUs (Intel Xeon).", "Together these used 39 vCPU-minutes."]}}